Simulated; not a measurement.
{"formula": "K2LiPaS4", "space_group": "P2/m", "property": "band gap", "method": {"name": "HSE06, without phonons or spin–orbit coupling, but for the values that name the coupling", "program": "dft", "known_error": "In our three tests on gaps that end in an empty f level, HSE06 without spin–orbit coupling lay 0 to 1.1 eV above the measured optical gap."}, "notes": ["HSE06's band edges were sought on its k-mesh, at points where the ground state's bands lie at or near their edges, and where its own levels pointed to a narrower gap. So a place that symmetry doesn't fix is usually taken from those bands, and is only rough.", "The change that spin–orbit coupling makes to the gap is from HSE06 made self-consistent with it.", "Coordinates of k are in the reciprocal axes of the conventional cell.", "The remaining notes are on the crystal's structure and ground state.", "Few compounds of Pa have been made, so a missing competing phase is likelier than usual."], "structure": {"cell": {"a": 6.676, "b": 4.108, "c": 7.555, "beta": 107.44}, "sites": [["K", "1a", 0, 0, 0], ["K", "1e", 0.5, 0.5, 0], ["Li", "1f", 0, 0.5, 0.5], ["Pa", "1g", 0.5, 0, 0.5], ["S", "2m", 0.2544, 0, 0.7013], ["S", "2n", 0.2708, 0.5, 0.3021]], "relaxed_in": "r²SCAN+rVV10", "starting_structure": "a calculated one from the Alexandria database"}, "values": {"band_gap_eV": 2.88, "gap_type": "indirect", "valence_top_at": "near k = (0.26, 0.01, −0.38)", "conduction_bottom_at": "zone-boundary point k = (0.5, 0.5, −0.5)", "least_direct_gap_eV": 2.91, "least_direct_gap_at": "zone-boundary point k = (0.5, 0.5, 0)", "band_gap_with_spin_orbit_eV": 2.68, "gap_type_with_spin_orbit": "indirect, but nearly direct", "least_direct_gap_with_spin_orbit_eV": 2.7}, "ground_state": {"method": "r²SCAN+rVV10", "program": "dft", "energy_above_hull_meV_per_atom": 29, "band_gap_eV": 1.91, "band_gap_with_spin_orbit_eV": 1.69, "magnetic_order": "none"}, "run_times": {"this_property": ["HSE06 single point with band energies, 2 runs (8 atoms): 61 s (24 k-points, bands at 4 k-points) and 76 s (50 k-points, bands at 10 k-points) on 16 vCPUs (Intel Xeon).", "HSE06+SOC single point with band energies (8 atoms, 24 k-points, bands at 4 k-points): 2.8 min on 16 vCPUs (Intel Xeon).", "Together these used 82 vCPU-minutes."]}}